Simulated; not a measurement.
{"formula": "Rb2NbSe3", "space_group": "P-1", "property": "effective masses", "method": {"name": "r²SCAN+rVV10 without spin–orbit coupling or phonons, as the bare bands' conductivity masses, averaged over each edge's carriers at 300 K", "program": "The DFT code and BoltzTraP2 26.3.1", "known_error": "We have no test on bands as narrow as its holes', whose masses depend strongly on the functional, and whose real carriers often hop as small polarons, while in our tests the electrons' masses of 12 semiconductors were 8% off HSE06's."}, "notes": ["A carrier's mass is the harmonic mean over directions.", "The distance to the next band is the least at one k-point, among the states within 0.1 eV of the edge.", "Coordinates of k are in the reciprocal axes of the conventional cell.", "The remaining notes are on the crystal's structure and ground state.", "The gap in r²SCAN+rVV10 is typically 20 to 30% too narrow, by our tests."], "structure": {"cell": {"a": 7.255, "b": 7.736, "c": 8.817, "alpha": 73.89, "beta": 68.94, "gamma": 66.37}, "sites": [["Rb", "2i", 0.0859, 0.1925, 0.1408], ["Rb", "2i", 0.3483, 0.5578, 0.3077], ["Nb", "2i", 0.3765, 0.052, 0.6677], ["Se", "2i", 0.1544, 0.3712, 0.7196], ["Se", "2i", 0.2657, 0.9363, 0.488], ["Se", "2i", 0.3933, 0.8196, 0.9124]], "relaxed_in": "r²SCAN+rVV10", "starting_structure": "a calculated one from the Open Quantum Materials Database"}, "values": {"electron_mass_mₑ": 2.5, "electron_masses_by_direction_mₑ": {"at 19° from [1−1−1]": 1.3, "at 21° from b": 3.8, "at 18° from [1−11]": 5.8}, "electron_density_of_states_mass_mₑ": 2.6, "effective_density_of_conduction_states_at_300_K_per_cm3": 1.1e+20, "conduction_bottom_at": "Γ", "distance_to_the_next_conduction_band_eV": 0.29, "hole_mass_mₑ": 5.5, "hole_masses_by_direction_mₑ": {"at 4° from a": 2.6, "at 20° from [01−1]": 9.1, "at 11° from [1−1−1]": 19}, "hole_density_of_states_mass_mₑ": 7.9, "effective_density_of_valence_states_at_300_K_per_cm3": 5.6e+20, "valence_top_at": "zone-boundary point k = (0.5, 0.5, 0)", "distance_to_the_next_valence_band_eV": 1.14}, "ground_state": {"method": "r²SCAN+rVV10", "program": "dft", "energy_above_hull_meV_per_atom": 29, "magnetic_order": "none"}, "run_times": {"this_property": ["r²SCAN+rVV10 single point with band energies, 5 runs (12 atoms, 36 k-points): from 8 s (bands at 74 k-points) to 47 s (bands at 306 k-points) on 16 vCPUs, summing to 2.2 min.", "BoltzTraP2, band interpolation and Boltzmann transport (12 atoms, 4 bands, 425 irreducible k-points): 5 s on 4 vCPUs (AMD EPYC).", "Together these used 36 vCPU-minutes."]}}